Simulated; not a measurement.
{"formula": "Li8N2Te", "space_group": "I4_1md", "property": "point defect", "of": {"defect": "interstitial Li"}, "method": {"name": "r²SCAN supercell at one k-point, searched from several starting structures in PBEsol, corrected for its size, and set against HSE06's band edges", "program": "VASP 6.6.1, with our DFT code for the band edges and the permittivity, and pydefect 0.10.1 for the correction"}, "notes": ["Charges from +1 to −1 were calculated, in a supercell of 88 atoms whose images lie 10.1 Å apart. There, at one mean-value k-point, away from Γ, VASP relaxed nine defect structures with PBEsol, and then, with r²SCAN, the best at each charge that the defect held. A relaxation stops, often at its first step in the second functional, once it is predicted to gain under 4 meV more in the first or 8 meV in the second, and that gain is counted. One that runs out of steps may have up to 50 meV left. The size correction (after Kumagai and Oba) uses a static permittivity of 14.9 to 15.2 by axis.", "The remaining notes are on the crystal's structure and ground state.", "The gap in r²SCAN is typically 20 to 30% too narrow, by our tests."], "caution": "Some of these results are doubtful; see the notes after them.", "values": {"host_band_gap_eV": 3.39, "stable_charges": [1, 0], "transition_levels": [{"charges": "+1/0", "above_valence_band_eV": 3.21, "below_conduction_band_eV": 0.18, "kind": "probably a shallow donor"}], "formation_energy_with_fermi_level_at_valence_band_top_eV": {"+1": -0.81, "0": 2.4}, "formation_energy_with_fermi_level_in_mid_gap_eV": 0.88, "growth_for_these_energies": {"favours_the_defect": "most", "chemical_potentials_from_elements_at_0_K_eV": {"Li": 0.0}, "in_equilibrium_with": ["elemental Li"]}, "opposite_growth": {"chemical_potentials_from_elements_at_0_K_eV": {"Li": -0.3}, "in_equilibrium_with": ["N₂ gas at 1000 K and 1 bar", "solid Li₂Te from the Materials Project"], "adds_to_formation_energy_eV": 0.3}, "unpaired_electrons": {"+1": 0, "0": 1}}, "structure": {"cell": {"a": 7.167, "c": 10.191}, "sites": [["Li", "4a", 0, 0, 0], ["Li", "4a", 0, 0, 0.4178], ["Li", "8b", 0, 0.1542, 0.1845], ["Li", "16c", 0.1861, 0.2456, 0.5476], ["N", "8b", 0, 0.269, 0.3759], ["Te", "4a", 0, 0, 0.7296]], "relaxed_in": "r²SCAN", "starting_structure": "a calculated one from the Materials Project"}, "ground_state": {"method": "r²SCAN", "program": "our DFT code", "energy_above_hull_meV_per_atom": 0, "magnetic_order": "none"}, "notes_on_the_results": {"notes": ["Aligned by the mean electrostatic potential, HSE06's valence-band top lies 0.53 eV below r²SCAN's, and its conduction-band bottom 0.10 eV below r²SCAN's, whose gap is 2.96 eV with the supercell's settings. These values leave out spin–orbit coupling, which narrows the ground state's gap by 0.04 eV. Unless it is said below, a deep level stays put while those edges move, so its depth changes by that edge's shift.", "At a charge of 0 the electron has a wide orbital made of the band's own states, so that electron's energy is counted from the conduction-band bottom, and moves with it from r²SCAN to HSE06.", "At a charge of +1, it has 2 Li at 2.02 to 2.08 Å and 2 N at 2.21 to 2.24 Å, and one Li atom has moved 1.0 Å away from it. At a charge of 0, with one unpaired electron and 32% of the atoms' spin on four Li and one N, it has 2 Li at 2.05 to 2.08 Å and 2 N at 2.23 Å, and one Li atom has moved 1.0 Å away from it.", "The following capture's numbers are only for information, and aren't settled, since a carrier has a wide orbital, which so small a cell confines. At a charge of 0 the defect can capture a hole from the valence-band top, which frees 3.21 eV. The atoms then move, by 2.2 amu^½ Å in mass-weighted distance, and give 0.37 eV to phonons, so the emission peaks at 2.84 eV. Of that relaxation, 0.19 eV is the correction for the cell's size, mostly for the ions' polarisation beyond it. The motion and its forces are only those within the cell. By the forces that set off that motion, the phonons' mean energy is 51 meV, and so the Huang–Rhys factor is 7.2. That makes the band 0.32 eV wide at half its height in the cold, and 0.37 eV at 300 K. The two states' parabolas cross 5.5 eV up, which is the classical barrier to capture without light. Any error in HSE06's gap passes into these energies.", "With the Fermi level at the valence-band top, the formation energy is 5.82 eV at a charge of −1. By these runs that charge is never stable, and in a larger cell the defect may not keep it.", "N₂ is taken as no richer than at 1000 K and 1 bar, and all else is at 0 K. With the Fermi level less than 0.81 eV above the valence-band top its energy is below zero, so it would form until it had pushed the Fermi level back.", "The level (+1/0) is probably shallow, since nearly all of its depth is the correction for the cell's size. Only its likeliest places were calculated, so a lower one may have been missed. Only the nearest neighbours are listed, so longer bonds may be left out. HSE06 often makes so wide a gap too narrow, by a few tenths of an eV or, in the widest, by over 2 eV, so levels may lie further from one edge or both than is given, and one just inside the true gap may be missed. The edges' error also passes into the formation energies of charged states, and of those with a shallow or localised carrier."], "on_the_method": {"known_error": "This sort of defect wasn't checked systematically, but donors' levels deeper than 0.1 eV were 0.4 eV from measured ones on average, and anion vacancies' 0.6 eV; formation energies were 0.5 eV off for Schottky and Frenkel pairs, nearly all in halides, and a like calculation of neutral oxygen vacancies was 0.8 eV off."}}, "run_times": {"this_property": ["Our DFT code, r²SCAN single point (22 atoms, 75 k-points): 12 s on 4 vCPUs (AMD EPYC).", "Our DFT code, HSE06 single point with band energies (22 atoms, 75 k-points, bands at 4 k-points): 1.8 min on 16 vCPUs (AMD EPYC).", "Our DFT code, r²SCAN single point with band energies (22 atoms, 75 k-points, bands at 4 k-points): 11 s on 4 vCPUs (AMD EPYC).", "Our DFT code, r²SCAN DFPT Γ-point phonons, permittivity and Born charges with their ground state (22 atoms, 75 k-points, further k-points of its own for the field's response): 39 s on 16 vCPUs (AMD EPYC).", "pydefect, finite-size charge corrections, 11 runs: 2 to 3 s each on 4 vCPUs (AMD EPYC), summing to 25 s.", "Its runs, timed or not, include those on the perfect crystal, and any on an element, but not those behind its hull of competing phases."]}}